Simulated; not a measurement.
{"formula": "AmOCl", "space_group": "P4/nmm", "property": "plasma frequency and Fermi velocity", "method": {"name": "r²SCAN", "program": "The DFT code and BoltzTraP2 26.3.1", "known_error": "In our tests on 28 metals, its plasma frequencies missed the measured ones by 13% in the median and were mostly too high, most of all in the magnets Fe and FeSn, at 1.7 and 2.6 times the measured."}, "notes": ["BoltzTraP2 interpolated the bands from 7788 irreducible k-points. The sums over the Fermi surface are at 300 K, without spin–orbit coupling. The plasma frequency is Drude's, unscreened. All electrons are taken to have one mean free path λ, which isn't calculated. Correlations that make electrons heavier are left out.", "In reality an actinide's 5f bands are much changed by spin–orbit coupling and by correlation, which are left out, so these figures are only a rough guide wherever those bands reach the Fermi level.", "These are the figures of the magnetic order that is given, and can change much with that order.", "The remaining notes are on the crystal's structure and ground state.", "Nearly all the compounds of Am from which the hull is built are copies of like elements' compounds, so a missing competing phase is likelier than usual.", "A partly filled 5f shell has several states in r²SCAN, and a calculation can end in one that is up to 0.1 eV per atom above the lowest, with another gap and another ranking of the magnetic orders. In our tests against measurement, r²SCAN bound trivalent americium too weakly, by about 0.8 eV for each Am atom, and tetravalent by 0.4. So it can make americium divalent where it really isn't.", "The ground state's moments on americium are the spins alone, without the orbital moments that spin–orbit coupling brings. In trivalent americium, the usual kind, the orbital moment cancels the spin, so americium may really have no moment.", "r²SCAN can give a metal moments that are too large, or that the real one lacks, and can choose the wrong order."], "caution": "Some of these results are doubtful; see the notes after them.", "values": {"plasma_frequency_eV": 0.52, "rms_fermi_velocity_1e5_m_per_s": 0.83, "resistivity_times_mean_free_path_1e-16_ohm_m2": 164, "lowest_plasma_frequency_eV": 0.16, "highest_plasma_frequency_eV": 0.63, "resistivity_times_mean_free_path_along_best_axis_1e-16_ohm_m2": 115, "resistivity_times_mean_free_path_along_worst_axis_1e-16_ohm_m2": null, "spin_polarisation_of_current_percent": 100}, "structure": {"origin_choice": 2, "cell": {"a": 3.973, "c": 6.937}, "sites": [["Am", "2c", 0.25, 0.25, 0.1755], ["O", "2a", 0.75, 0.25, 0], ["Cl", "2c", 0.25, 0.25, 0.6311]], "relaxed_in": "r²SCAN", "starting_structure": "a measured one from the Crystallography Open Database"}, "ground_state": {"method": "r²SCAN", "program": "dft", "energy_above_hull_meV_per_atom": 0, "magnetic_order": "ferromagnetic", "kind_of_order_is_decided_in_this_method": false}, "notes_on_the_results": {"notes": ["The plasma frequency is 0.63 eV in the ab plane and 0.16 along c, with a root mean square of 0.52.", "The resistivity times λ is 115 × 10⁻¹⁶ Ω m² in the ab plane and 1100 along c, with a harmonic mean of 164. A product of over 999 isn't given as a value, since it is only rough, and the k-mesh's noise can make it far too low.", "The mean plasma frequency is 0.52 eV for the majority spin and 0.00 eV for the minority spin, which add in squares. In these sums the two spins have 0.28 and 0.00 states per eV and atom. With one relaxation time, the current's spin polarisation is 100%, in favour of the majority spin.", "A plasma frequency under 0.2 eV may be mostly the k-mesh's noise.", "The remaining notes are on the crystal's structure and ground state.", "The magnetic order is undecided, since the lowest states are too close to rank with confidence.", "r²SCAN puts the filled 5f levels of americium too high and the empty ones too low, which can close a gap, and then makes its magnetic order unreliable. Such salts are usually insulators, so the real crystal may well have a gap.", "Spin–orbit coupling takes the ground state's density of states at the Fermi level from 0.33 to 1.28 per eV per atom. So large a change may come from a sharp peak, and is then unreliable."]}, "run_times": {"this_property": ["r²SCAN single point with band energies (6 atoms, 784 k-points, bands at 75 k-points, spin-polarised): 63 s on 4 vCPUs (AMD EPYC).", "r²SCAN single point with band energies, 23 runs (6 atoms, 784 k-points, spin-polarised): from 26 s (bands at 192 k-points) to 44 s (bands at 779 k-points) on 16 vCPUs (AMD EPYC), summing to 13 min.", "BoltzTraP2, band interpolation and Boltzmann transport, 5 runs (6 atoms, 6 bands): from 3 s (75 irreducible k-points) to 59 s (2,907 irreducible k-points) on 4 vCPUs (Intel Xeon), summing to 80 s.", "BoltzTraP2, band interpolation and Boltzmann transport (6 atoms, 6 bands, 7,788 irreducible k-points): 5.2 min on 32 vCPUs (AMD EPYC).", "Together these used 6.4 vCPU-hours."]}}